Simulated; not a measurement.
{"formula": "ZnSe", "space_group": "F-43m", "property": "a dopant's or impurity's charge states, levels and formation energy", "of": {"defect": "interstitial Si"}, "series": ["Guests between the atoms in ZnSe (F-43m)", "Si between the atoms in different crystals"], "results": {"r²SCAN": {"method": {"name": "r²SCAN supercell at one k-point, searched from several starting structures in PBEsol, with more supplied afterwards, corrected for its size, and set against HSE06's band edges, with the energies of the states that are stable or nearly so from a larger supercell of 128 atoms", "program": "VASP 6.6.1 for the supercells and the alignment of the band edges, and our DFT code for the host's permittivities, gap in HSE06 and competing phases, with our own scripts for the search, the relaxations and the size correction", "known_error": "As it's run here, against 10 measured levels of interstitials (all in Si or Ge), this method was 0.08 eV off on average, or 7% of the gap (18% at worst), where guessing mid-gap is 27% off. Any that it didn't find in the gap (2) count as at its edge. That passed our mark. The tests of the method as it's run here weren't blind: the calculation, and our rules for which values count, were refined after results on those cases had been seen, though nothing was fitted to them. Formation energies were checked only for 8 interstitial 3d metals in Si, and were 0.43 eV (16%) from measured ones on average, and mostly too low.", "formation_energies": "They are VASP's, all lowered by 0.04 eV, which is our DFT code's difference from it on single points at a charge of +2, each with its own elements. That is because VASP's PAW files here are lighter."}, "values": {"host_band_gap_in_HSE06_eV": 2.42, "stable_charges": [4, 2, 1, 0, -2], "further_charges_may_be_stable": true, "transition_levels": [{"charges": "+4/+2", "above_valence_band_eV": 0.55, "below_conduction_band_eV": 1.87}, {"charges": "+2/+1", "above_valence_band_eV": 1.39, "below_conduction_band_eV": 1.03}, {"charges": "+1/0", "above_valence_band_eV": 1.44, "below_conduction_band_eV": 0.98}, {"charges": "0/-2", "above_valence_band_eV": 2.29, "below_conduction_band_eV": 0.13}], "formation_energy_with_fermi_level_at_valence_band_top_eV": {"+4": 0.42, "+2": 1.51, "+1": 2.9, "0": 4.34, "-1": 6.71, "-2": 8.92}, "formation_energy_with_fermi_level_in_mid_gap_eV": 3.93, "growth_for_these_energies": {"favours_the_defect": "most", "chemical_potentials_from_elements_at_0_K_eV": {"Si": 0.0}, "in_equilibrium_with": ["elemental Si"]}, "unpaired_electrons": {"+4": 0, "+2": 0, "+1": 1, "0": 0, "-2": 0}, "capture_of_a_carrier": {"charge_before": 1, "captures": "hole", "zero_phonon_line_eV": 1.39, "relaxation_energy_eV": 0.74, "mean_phonon_energy_meV": 19, "huang_rhys_factor": 38.1, "classical_barrier_to_nonradiative_capture_eV": 0.15, "emission_peak_if_radiative_eV": 0.65, "emission_width_at_300_K_eV": 0.47}}, "bader_charges": {"method": "Bader's partition of r²SCAN's density in our DFT code, on VASP's structures and spins, in units of e. They are usually much smaller than formal charges.", "by_the_cell's_charge": {"+4": {"guest": 2.16, "nearest_neighbours": [{"element": "Se", "count": 4, "mean_charge": -0.95, "in_the_perfect_crystal": -0.84}]}, "+2": {"guest": 0.62, "nearest_neighbours": [{"element": "Zn", "count": 4, "mean_charge": 0.82, "in_the_perfect_crystal": 0.84}, {"element": "Se", "count": 6, "mean_charge": -0.78, "in_the_perfect_crystal": -0.84}]}, "+1": {"guest": 0.52, "nearest_neighbours": [{"element": "Zn", "count": 3, "mean_charge": 0.78, "in_the_perfect_crystal": 0.84}, {"element": "Se", "count": 2, "mean_charge": -0.86, "in_the_perfect_crystal": -0.84}]}, "0": {"guest": 0.61, "nearest_neighbours": [{"element": "Zn", "count": 2, "mean_charge": 0.6, "in_the_perfect_crystal": 0.84}, {"element": "Se", "count": 1, "mean_charge": -1.11, "in_the_perfect_crystal": -0.84}]}, "−2": {"guest": 0.07, "nearest_neighbours": [{"element": "Zn", "count": 4, "mean_charge": 0.56, "in_the_perfect_crystal": 0.84}, {"element": "Se", "count": 1, "mean_charge": -0.89, "in_the_perfect_crystal": -0.84}]}}}, "second_code": {"method": "Our DFT code repeated the stable states in r²SCAN as single points on VASP's structures and spins, with its own PAW files and its own energies of the elements. It then searched each for a lower electronic state, with the spin free and the atoms held. The structures, the band edges, any change in a larger supercell and any hydrogen-like estimate are taken from the first calculation, so those aren't checked.", "levels_above_valence_band": {"(+4/+2)": {"VASP_eV": 0.55, "dft_eV": 0.56, "difference_as_percent_of_the_gap": 0.7}, "(+2/+1)": {"VASP_eV": 1.39, "dft_eV": 1.41, "difference_as_percent_of_the_gap": 1.0}, "(+1/0)": {"VASP_eV": 1.44, "dft_eV": 1.44, "difference_as_percent_of_the_gap": 0.3}, "(0/−2)": {"VASP_eV": 2.29, "dft_eV": 2.3, "difference_as_percent_of_the_gap": 0.1}}, "formation_energy_from_the_elements_in_mid_gap": {"VASP_eV": 3.98, "dft_eV": 3.93, "difference_as_percent": -1.1}, "search_by_charge": {"+4": "It found no state more than 0.05 eV lower.", "+2": "It found no state more than 0.05 eV lower.", "+1": "It found no state more than 0.05 eV lower.", "0": "It found no state more than 0.05 eV lower.", "−2": "It found no state more than 0.05 eV lower."}}, "g0w0": {"method": "Our DFT code ran G₀W₀ from r²SCAN, without spin–orbit coupling, on the host's own cell, with a k-mesh of 4×4×4, and on the defect's closed shells, with the supercell's 54 sites and one k-point. A closed shell's quasiparticle gives the level with the atoms held, and our own code corrects that for the cell's size, taking its charge as a point. VASP's energy of the relaxation that follows is added where an electron leaves, and subtracted where one arrives. A level that takes several electrons at once is the mean of its steps. These levels weren't converged in the cell's size or checked against measurements, and a d or f level can depend strongly on the functional from which G₀W₀ starts.", "host's_gap_eV": 2.77, "levels": {"(+2/+1)": {"r²SCAN's_level_as_percent_of_HSE06's_gap": 57, "G₀W₀'s_level_above_its_valence_band_eV": 1.67, "as_percent_of_its_gap": 60, "steps": [{"from_charge": 2, "to_charge": 1, "G₀W₀'s_level_with_the_atoms_held_eV": 2.34, "r²SCAN's_relaxation_energy_eV": 0.66}]}, "(+1/0)": {"r²SCAN's_level_as_percent_of_HSE06's_gap": 59, "G₀W₀'s_level_above_its_valence_band_eV": 1.67, "as_percent_of_its_gap": 60, "steps": [{"from_charge": 0, "to_charge": 1, "G₀W₀'s_level_with_the_atoms_held_eV": 0.98, "r²SCAN's_relaxation_energy_eV": 0.76, "change_in_a_larger_supercell_eV": -0.07}]}, "(0/−2)": {"r²SCAN's_level_as_percent_of_HSE06's_gap": 95, "G₀W₀'s_level_above_its_valence_band_eV": 2.53, "as_percent_of_its_gap": 91, "steps": [{"from_charge": 0, "to_charge": -1, "G₀W₀'s_level_with_the_atoms_held_eV": 3.25, "r²SCAN's_relaxation_energy_eV": 0.66, "doubt": "Relaxed from its copy nearest the initial structure, the final state lies 0.09 eV higher in this supercell, so the relaxation energy is unsure by at least that difference.", "change_in_a_larger_supercell_eV": 0.05}, {"from_charge": -2, "to_charge": -1, "G₀W₀'s_level_with_the_atoms_held_eV": 1.59, "r²SCAN's_relaxation_energy_eV": 0.51, "change_in_a_larger_supercell_eV": 0.3}]}}}}, "HSE06": {"method": {"name": "HSE06 supercell at one k-point, with the atoms relaxed from where r²SCAN left them after a search in PBEsol, and from the structures that were supplied afterwards, and corrected for its size, with r²SCAN's changes of energy in a larger supercell of 128 atoms", "program": "Our DFT code, after the semilocal runs in VASP 6.6.1, with our own scripts for the search, the relaxations and the size correction", "known_error": "As it's run here, against 9 measured levels of interstitials (all in Si or Ge), this method was 0.13 eV off on average, or 12% of the gap (28% at worst), where guessing mid-gap is 26% off. Any that it didn't find in the gap (2) count as at its edge. That missed our pass mark, since it lacked over a fifth of the levels. It gave no value for 1 more. The tests of the method as it's run here weren't blind: the calculation, and our rules for which values count, were refined after results on those cases had been seen, though nothing was fitted to them."}, "values": {"host_band_gap_eV": 2.42, "stable_charges": [4, 2, 1, 0, -2], "further_charges_may_be_stable": true, "transition_levels": [{"charges": "+4/+2", "above_valence_band_eV": 0.6, "below_conduction_band_eV": 1.82}, {"charges": "+2/+1", "above_valence_band_eV": 1.54, "below_conduction_band_eV": 0.89}, {"charges": "+1/0", "above_valence_band_eV": 1.56, "below_conduction_band_eV": 0.86}, {"charges": "0/-2", "above_valence_band_eV": 2.38, "below_conduction_band_eV": 0.04}], "capture_of_a_carrier": {"charge_before": 1, "captures": "hole", "zero_phonon_line_eV": 1.54, "relaxation_energy_eV": 0.84, "mean_phonon_energy_meV": 20, "huang_rhys_factor": 42.9, "classical_barrier_to_nonradiative_capture_eV": 0.14, "emission_peak_if_radiative_eV": 0.7, "emission_width_at_300_K_eV": 0.5}}}, "DD-RSH-CAM": {"method": {"name": "DD-RSH-CAM supercell at one k-point, with the atoms relaxed from where r²SCAN left them after a search in PBEsol, and from the structures that were supplied afterwards, and corrected for its size, with r²SCAN's changes of energy in a larger supercell of 128 atoms", "program": "Our DFT code, after the semilocal runs in VASP 6.6.1, with our own scripts for the search, the relaxations and the size correction", "known_error": "As it's run here, against 9 measured levels of interstitials (all in Si or Ge), this method was 0.23 eV off on average, or 20% of the gap (54% at worst), and mostly too high, where guessing mid-gap is 26% off. Any that it didn't find in the gap (2) count as at its edge. That missed our pass mark, since it lacked over a fifth of the levels. It gave no value for 1 more. The tests of the method as it's run here weren't blind: the calculation, and our rules for which values count, were refined after results on those cases had been seen, though nothing was fitted to them."}, "values": {"host_band_gap_eV": 3.08, "stable_charges": [4, 2, 1, 0, -2], "further_charges_may_be_stable": true, "transition_levels": [{"charges": "+4/+2", "above_valence_band_eV": 0.96, "below_conduction_band_eV": 2.12}, {"charges": "+2/+1", "above_valence_band_eV": 1.92, "below_conduction_band_eV": 1.16}, {"charges": "+1/0", "above_valence_band_eV": 2.0, "below_conduction_band_eV": 1.08}, {"charges": "0/-2", "above_valence_band_eV": 2.77, "below_conduction_band_eV": 0.31}], "capture_of_a_carrier": {"charge_before": 1, "captures": "hole", "zero_phonon_line_eV": 1.92, "relaxation_energy_eV": 0.9, "mean_phonon_energy_meV": 20, "huang_rhys_factor": 46.1, "classical_barrier_to_nonradiative_capture_eV": 0.29, "emission_peak_if_radiative_eV": 1.02, "emission_width_at_300_K_eV": 0.52}}}}, "agreement": "The functionals r²SCAN, HSE06 and DD-RSH-CAM agree that this defect can turn positive (a donor level) or negative (an acceptor level), and that it is stable at a charge of +4, +2, +1, 0 and −2. A level counts here however deep it is, and needn't dope the crystal. Further charges may be stable in each. Of the levels that can be compared, (+4/+2) differs most: r²SCAN, HSE06 and DD-RSH-CAM put it 23%, 25% and 31% of the way up their gaps, and differ by 8% of the gap. These results aren't independent: they share the structures that were supplied, the hybrids otherwise start from r²SCAN's structures and spins, or from each other's, and try no other charge, and r²SCAN takes HSE06's band edges.", "formation_energy_from_the_elements_in_mid_gap": {"about": "The guest comes from its element at 0 K, and any atom that it replaces returns to its own, so no compound limits their chemical potentials. The Fermi level is in the middle of HSE06's gap, and each method has its own lowest charge there. The elements have r²SCAN's structures and magnetic orders in each method, but for weak moments and moves worth under 0.05 eV, and any change that r²SCAN found in a larger supercell is added in each, except as the notes on HSE06 say. Unless it's noted otherwise, the r²SCAN and rev-vdW-DF2 values are VASP's, shifted by our DFT code's difference from it on single points in r²SCAN. The HSE06 value comes from the same code and supercells as its levels, with no dispersion forces. The rev-vdW-DF2 value comes from single points in VASP on r²SCAN's structures and spins, at each charge within 0.5 eV of the lowest in r²SCAN. HSE06's and rev-vdW-DF2's formation energies haven't been checked against measurements.", "r²SCAN": {"program": "VASP, shifted towards our DFT code", "charge": 2, "energy_eV": 3.93}, "HSE06": {"program": "our DFT code", "charge": 2, "energy_eV": 3.89, "by_charge_with_fermi_level_at_valence_band_top_eV": {"+4": 0.27, "+2": 1.47, "+1": 3.0, "0": 4.56, "−2": 9.32}}, "rev-vdW-DF2": {"program": "VASP, shifted towards our DFT code", "charge": 2, "energy_eV": 3.35}, "agreement": {"on_the_sign": "they agree", "spread_eV": 0.58, "spread_as_percent_of_the_mean_size": 16}}, "explaining_quantities": {"about": "These are for the first supercell, and the charges that came out stable, except those whose energy is only an estimate. Each functional relaxes from the last one's structure, and stops once it's predicted to gain under 8 meV more (16 in r²SCAN, after its first step), so distances may be a few hundredths of an Å off its own minimum, or still the last one's. One k-point can split bonds that should be equal, by as much as 6% for a soft centre in a narrow gap, and so a splitting of that size doesn't show a real distortion. A guest's move off its site may be false too. Orbitals are Kohn–Sham ones at the supercell's one k-point, which misses the band edges, and count from that functional's own valence-band top with no correction for the cell's charge, so they aren't transition levels. The nearest atoms needn't all be bonded.", "host_band_edges_on_r²SCAN's_structure_with_the_mean_potentials_aligned": {"r²SCAN": {"valence_band_top_eV": 0.0, "conduction_band_bottom_eV": 1.86}, "HSE06": {"valence_band_top_eV": -0.34, "conduction_band_bottom_eV": 2.08}}, "host_static_permittivity_in_r²SCAN_principal_values": [9.5, 9.5, 9.5], "r²SCAN": {"moments_and_shares": "within VASP's atomic spheres", "by_charge": {"+4": {"nearest_atoms_Å": {"Se": [2.3, 2.3, 2.34, 2.35]}, "largest_move_of_a_host_atom_Å": 2.99, "the_cell's_moment_μB": 0, "highest_filled_orbital": {"eV": -0.2, "percent_on_the_guest": 0}, "lowest_empty_orbital": {"eV": 2.11, "percent_on_the_guest": 24}}, "+2": {"no_atom_moved_in_this_functional": true, "nearest_atoms_Å": {"Zn": [2.62, 2.66, 2.67, 2.67], "Se": [2.75, 2.76, 2.82, 2.85, 2.91, 2.93]}, "largest_move_of_a_host_atom_Å": 0.26, "the_cell's_moment_μB": 0, "highest_filled_orbital": {"eV": -0.18, "percent_on_the_guest": 0}, "lowest_empty_orbital": {"eV": 2.08, "percent_on_the_guest": 26}}, "+1": {"nearest_atoms_Å": {"Zn": [2.36, 2.75, 2.79, 2.95], "Se": [2.38, 2.62]}, "largest_move_of_a_host_atom_Å": 0.71, "the_cell's_moment_μB": 1, "moment_on_the_guest_μB": 0.16, "highest_filled_orbital": {"eV": 1.09, "percent_on_the_guest": 24}, "lowest_empty_orbital": {"eV": 1.9, "percent_on_the_guest": 24}}, "0": {"nearest_atoms_Å": {"Se": [2.2], "Zn": [2.27, 2.29, 3.3]}, "largest_move_of_a_host_atom_Å": 1.61, "the_cell's_moment_μB": 0, "highest_filled_orbital": {"eV": 0.89, "percent_on_the_guest": 15}, "lowest_empty_orbital": {"eV": 2.3, "percent_on_the_guest": 42}}, "-2": {"nearest_atoms_Å": {"Zn": [2.3, 2.3, 2.34, 2.47], "Se": [2.4]}, "largest_move_of_a_host_atom_Å": 2.41, "the_cell's_moment_μB": 0, "highest_filled_orbital": {"eV": 0.79, "percent_on_the_guest": 11}, "lowest_empty_orbital": {"eV": 2.98, "percent_on_the_guest": 1}}}}, "HSE06": {"moments_and_shares": "Hirshfeld's and Voronoi's, in our DFT code", "by_charge": {"+4": {"nearest_atoms_Å": {"Se": [2.3, 2.3, 2.34, 2.33]}, "largest_move_of_a_host_atom_Å": 2.99, "the_cell's_moment_μB": 0, "highest_filled_orbital": {"eV": -0.24, "percent_on_the_guest": 0}, "lowest_empty_orbital": {"eV": 2.73, "percent_on_the_guest": 19}}, "+2": {"nearest_atoms_Å": {"Zn": [2.65, 2.69, 2.7, 2.71], "Se": [2.72, 2.74, 2.79, 2.84, 2.89, 2.91]}, "largest_move_of_a_host_atom_Å": 0.29, "the_cell's_moment_μB": 0, "highest_filled_orbital": {"eV": -0.21, "percent_on_the_guest": 8}, "lowest_empty_orbital": {"eV": 2.75, "percent_on_the_guest": 27}}, "+1": {"nearest_atoms_Å": {"Se": [2.37, 2.6], "Zn": [2.38, 2.76, 2.81, 2.95]}, "largest_move_of_a_host_atom_Å": 0.73, "the_cell's_moment_μB": 1, "moment_on_the_guest_μB": 0.31, "highest_filled_orbital": {"eV": 1.24, "percent_on_the_guest": 29}, "lowest_empty_orbital": {"eV": 2.48, "percent_on_the_guest": 29}}, "0": {"nearest_atoms_Å": {"Se": [2.18], "Zn": [2.29, 2.31, 3.3]}, "largest_move_of_a_host_atom_Å": 1.59, "the_cell's_moment_μB": 0, "highest_filled_orbital": {"eV": 0.97, "percent_on_the_guest": 21}, "lowest_empty_orbital": {"eV": 2.94, "percent_on_the_guest": 51}}, "-2": {"nearest_atoms_Å": {"Zn": [2.32, 2.32, 2.36, 2.48], "Se": [2.39]}, "largest_move_of_a_host_atom_Å": 2.41, "the_cell's_moment_μB": 0, "highest_filled_orbital": {"eV": 0.9, "percent_on_the_guest": 17}, "lowest_empty_orbital": {"eV": 3.59, "percent_on_the_guest": 2}}}}, "DD-RSH-CAM": {"moments_and_shares": "Hirshfeld's and Voronoi's, in our DFT code", "by_charge": {"+4": {"nearest_atoms_Å": {"Se": [2.28, 2.28, 2.32, 2.33]}, "largest_move_of_a_host_atom_Å": 2.98, "the_cell's_moment_μB": 0, "highest_filled_orbital": {"eV": -0.25, "percent_on_the_guest": 0}, "lowest_empty_orbital": {"eV": 3.25, "percent_on_the_guest": 20}}, "+2": {"nearest_atoms_Å": {"Zn": [2.68, 2.71, 2.72, 2.73], "Se": [2.7, 2.72, 2.78, 2.83, 2.89, 2.91]}, "largest_move_of_a_host_atom_Å": 0.32, "the_cell's_moment_μB": 0, "highest_filled_orbital": {"eV": -0.12, "percent_on_the_guest": 20}, "lowest_empty_orbital": {"eV": 3.32, "percent_on_the_guest": 28}}, "+1": {"nearest_atoms_Å": {"Se": [2.36, 2.58], "Zn": [2.41, 2.77, 2.82]}, "largest_move_of_a_host_atom_Å": 0.75, "the_cell's_moment_μB": 1, "moment_on_the_guest_μB": 0.32, "highest_filled_orbital": {"eV": 1.42, "percent_on_the_guest": 31}, "lowest_empty_orbital": {"eV": 3.04, "percent_on_the_guest": 30}}, "0": {"nearest_atoms_Å": {"Se": [2.18], "Zn": [2.31, 2.33, 3.27]}, "largest_move_of_a_host_atom_Å": 1.66, "the_cell's_moment_μB": 0, "highest_filled_orbital": {"eV": 1.1, "percent_on_the_guest": 22}, "lowest_empty_orbital": {"eV": 3.39, "percent_on_the_guest": 51}}, "-2": {"nearest_atoms_Å": {"Zn": [2.34, 2.34, 2.38, 2.49], "Se": [2.38]}, "largest_move_of_a_host_atom_Å": 2.41, "the_cell's_moment_μB": 0, "highest_filled_orbital": {"eV": 1.09, "percent_on_the_guest": 22}, "lowest_empty_orbital": {"eV": 4.22, "percent_on_the_guest": 3}}}}}, "structure": {"host": {"relaxed_in": "r²SCAN", "relaxed_by": "our DFT code", "cell": {"a": 5.667}, "sites": [["Zn", "4a", 0, 0, 0], ["Se", "4c", 0.25, 0.25, 0.25]], "starting_structure": "a measured one from the Crystallography Open Database"}, "defect_in_r²SCAN": {"supercell_vectors_Å": [[-8.5, 0.0, 8.5], [0.0, 8.5, 8.5], [-8.5, 8.5, 0.0]], "the_16_nearest_atoms_from_the_guest_by_charge_Å": {"+4": [["Se", -1.34, 1.26, -1.37], ["Se", 1.37, 1.26, 1.35], ["Se", -1.31, -1.43, 1.31], ["Se", 1.31, -1.45, -1.3], ["Zn", -0.03, -3.12, 0.03], ["Zn", -0.07, 2.77, 2.85], ["Zn", -2.85, 2.78, 0.07], ["Zn", 2.86, 2.78, -0.09], ["Zn", 0.08, 2.78, -2.86], ["Zn", 2.88, -0.14, 2.87], ["Zn", -2.87, -0.14, -2.89], ["Zn", 2.98, 0.02, -2.98], ["Zn", -3.0, 0.05, 3.0], ["Zn", 3.03, -3.0, 0.11], ["Zn", -0.11, -3.01, -3.04], ["Zn", 0.13, -3.01, 3.03]], "+2": [["Zn", -1.51, -1.54, 1.49], ["Zn", 1.61, 1.56, 1.42], ["Zn", 1.56, -1.47, -1.59], ["Zn", -1.43, 1.56, -1.63], ["Se", 0.03, 0.02, 2.75], ["Se", -2.76, 0.01, -0.05], ["Se", 0.04, -2.82, -0.06], ["Se", 0.05, 2.85, -0.07], ["Se", 2.91, 0.03, -0.08], ["Se", 0.07, 0.02, -2.93], ["Zn", 1.51, -1.43, 4.19], ["Zn", -1.41, 1.49, 4.21], ["Zn", -4.22, 1.48, 1.38], ["Zn", -4.21, -1.43, -1.53], ["Zn", 1.5, -4.25, 1.38], ["Zn", -1.4, -4.25, -1.52]], "+1": [["Zn", -1.91, 1.28, -0.57], ["Se", 0.45, -0.44, -2.29], ["Se", 0.16, 2.54, 0.62], ["Zn", 1.84, -1.9, -0.76], ["Zn", 1.62, 1.01, 2.04], ["Zn", -1.26, -1.7, 2.05], ["Se", -3.0, -0.39, 0.84], ["Se", 0.19, -3.17, 0.63], ["Se", 3.17, -0.38, 0.66], ["Se", 0.16, -0.32, 3.5], ["Zn", -1.25, -1.76, -3.57], ["Zn", 1.7, 1.21, -3.63], ["Zn", 1.59, 3.95, -0.82], ["Se", -2.76, 2.57, -2.28], ["Se", 3.07, 2.53, -2.14], ["Se", -2.66, -3.12, -2.12]], "0": [["Se", -0.45, 2.1, -0.45], ["Zn", 1.54, -0.64, 1.54], ["Zn", -1.46, -1.0, -1.45], ["Zn", 1.65, 2.33, -1.66], ["Zn", -1.68, 2.34, 1.65], ["Se", 0.0, -2.15, 2.8], ["Se", 2.8, -2.15, 0.0], ["Se", 0.0, -2.3, -2.92], ["Se", -2.92, -2.3, 0.01], ["Se", -2.76, 0.63, -2.76], ["Se", 2.81, 0.58, -2.86], ["Se", -2.87, 0.59, 2.82], ["Zn", 1.42, -3.6, -1.41], ["Zn", -1.41, -3.6, 1.42], ["Se", 2.93, 0.7, 2.93], ["Se", 0.02, 3.47, 2.92]], "-2": [["Zn", 1.47, -1.15, 1.35], ["Zn", -1.36, -1.16, -1.46], ["Zn", 1.08, 1.78, -1.07], ["Se", -1.7, 0.14, 1.69], ["Zn", -0.84, 2.16, 0.84], ["Se", 2.54, 0.4, -2.54], ["Se", 0.03, -2.58, 2.86], ["Se", -2.87, -2.58, -0.02], ["Se", 2.9, -2.61, -0.03], ["Se", 0.02, -2.61, -2.9], ["Se", -2.81, 0.27, -2.85], ["Se", 2.85, 0.28, 2.81], ["Se", -0.01, 3.16, -2.82], ["Se", 2.82, 3.16, 0.01], ["Se", 0.06, 3.21, 2.81], ["Se", -2.81, 3.21, -0.06]]}}}, "notes": {"on all the methods": ["Charges from +4 to −2 were calculated, in a supercell of 54 atoms whose images lie 12.0 Å apart. There, at one mean-value k-point, away from Γ, VASP relaxed 140 defect structures with PBEsol, and then, with r²SCAN, the best at each charge that the defect held. A relaxation stops, often at its first step in the second functional, once it is predicted to gain under 4 meV more in the first or 8 meV in the second (16 after its first step), and that gain is counted. One that runs out of steps may have up to 50 meV left. The size correction (after Kumagai and Oba) uses a static permittivity of 9.5. Of the structures in PBEsol, 84 began from random places, at charges of +4, +3, +2, +1, 0, −1 and −2, and 14 of these came to no usable end. Where PBEsol left other forms near the best there, the lowest few were relaxed in r²SCAN too. Last, 17 in PBEsol began from the best structure of a nearby charge. That stage found no clearly lower state that is counted. Since the first supercell's size can decide between close structures, four more of them, at charges of +2, 0 and −1, were relaxed in r²SCAN in a larger one too. No clearly lower state came of that. After all that, one more structure was supplied, since other runs of ours suggested a lower state or a further stable charge. At −2 there was one that we had reached by relaxations, at this charge or others, from a starting structure with the guest in a host atom's place and that atom beside it. That one was relaxed in r²SCAN in the first supercell and, if it was sound there, in the larger one, which decides. That lowered r²SCAN's own state by 0.34 eV at −2. Each form that we had reached so was also tried in PBEsol at any nearby charge where it seemed promising, and only the best were supplied.", "But for what was supplied, only its likeliest places and some random ones were calculated, so a lower one may have been missed.", "A guest that takes a host atom's site, and leaves that atom between the others, can count as this defect too, but the search often misses such forms. The values aren't compared with those of the two as separate defects, which may cost less.", "At a charge of +4 it has in effect taken one Zn's site in the first supercell, so the atom without a site is the host's.", "At a charge of −2 it has in effect taken one Se's site in the first supercell, so the atom without a site is the host's.", "Only the nearest neighbours are listed, so longer bonds may be left out.", "Every value leaves out spin–orbit coupling, which in r²SCAN narrows the host's gap by 0.12 eV (7%).", "The host was relaxed with its symmetry kept. On a coarser k-mesh that both codes took, VASP's gap with the supercell's PAW files differs from our DFT code's in HSE06 by −0.020 eV (−0.8%), and in DD-RSH-CAM by −0.033 eV (−1.1%).", "DD-RSH-CAM's share of exact exchange comes from the electronic permittivity in r²SCAN, and wasn't made self-consistent. Fitted to the screening in the random-phase approximation on r²SCAN's bands, its inverse range is 1.23 Å⁻¹.", "The search can still miss a lower structure. In 91 settled defects of a random sample, twelve further random starting structures at each charge that they held lowered the least energy at some Fermi level by over 0.1 eV in 11, in r²SCAN's first supercell. The median of those falls was 0.4 eV (17% of the gap), and the largest 1.9 eV. Counting unstable charges too, 27 of 424 states fell by over 0.1 eV. This record's values include no such further random structures.", "To scale any error here, 0.1 eV is 4.1% of this crystal's gap in HSE06. The tests and other runs of ours that the methods' notes cite mostly used earlier builds of the programs."], "on r²SCAN": ["Aligned by the mean electrostatic potential, HSE06's valence-band top lies 0.34 eV below r²SCAN's, and its conduction-band bottom 0.22 eV above r²SCAN's, whose gap is 1.86 eV with the supercell's settings. Unless it is said below, a deep level stays put while those edges move, so its depth changes by that edge's shift.", "With r²SCAN, VASP also relaxed the states that are stable or nearly so in a larger supercell, of 128 atoms whose images lie 16.0 Å apart, and corrected them likewise. That changed their energies by −0.07 eV at +4, −0.05 eV at +3, −0.02 eV at +3 with the electron trapped, −0.04 eV at +2, −0.04 eV at +1, −0.17 eV at 0, −0.07 eV at −1 and +0.24 eV at −2. The results include those changes, while the structures and the relaxation that follows a capture are the first cell's. Any other charge takes the change of the nearest one that was repeated without a trapped carrier. Counting from the valence-band top, the first cell alone gave (+4/+2) at 0.53 eV; (+2/+1) at 1.39 eV; (+1/0) at 1.56 eV; (0/−2) at 2.09 eV. A still larger cell might move (+1/0) and (0/−2) by up to as much again, either way. For the charge 0 the larger cell seems to have fallen into a lower form. Relaxed again in r²SCAN from HSE06's structure, the first cell reaches a like one, 0.05 eV below its earlier state. So at that charge r²SCAN's structure, orbitals and any capture are that form's, as are any single points on it, while its energy is still the larger cell's.", "The level (+4/+2) takes more than one electron at once (negative U), and there the charge +3 lies 0.28 eV higher with its electron self-trapped (and its self-interaction taken out). The level (0/−2) takes more than one electron at once, but there the charge −1 lies 0.08 eV higher, so near that a negative U isn't shown.", "At a charge of +2, it has 4 Zn at 2.62 to 2.67 Å and 6 Se at 2.75 to 2.93 Å. At a charge of +1, with one unpaired electron and 61% of the atoms' spin on one Si, one Zn and one Se, it has 3 Zn at 2.36 to 2.79 Å and 2 Se at 2.38 to 2.62 Å, and one Zn atom has moved 0.7 Å away from it. At a charge of +4, it has 4 Se at 2.30 to 2.35 Å, and one Zn atom has moved 3.0 Å away from it. At a charge of 0, it has 1 Se at 2.20 Å and 2 Zn at 2.28 Å, and one Se atom has moved 1.6 Å away from it. At a charge of −2, it has 4 Zn at 2.30 to 2.47 Å and 1 Se at 2.40 Å, and one Se atom has moved 2.4 Å away from it.", "At a charge of +1 the defect can capture a hole from the valence-band top, which frees 1.39 eV. The atoms then move, by 8.9 amu^½ Å in mass-weighted distance, and give 0.74 eV to phonons, so the emission peaks at 0.65 eV. Of that relaxation, 0.13 eV is the correction for the cell's size, mostly for the ions' polarisation beyond it. The motion and its forces are only those within the cell. By the forces that set off that motion, the phonons' mean energy is 19 meV, and so the Huang–Rhys factor is 38. That makes the band 0.28 eV wide at half its height in the cold, and 0.47 eV at 300 K. The two states' parabolas cross 0.15 eV up, which is the classical barrier to capture without light. Any error in HSE06's gap passes into these energies. Stiff modes rule the phonons' mean energy, so the Huang–Rhys factor is a lower bound. In our tests of an earlier version of this method in GaN, emission peaks were 0.15 to 0.9 eV too low, or 4 to 26% of its gap.", "That near the conduction-band bottom, and at so high a charge, (0/−2) may not lie in the gap at all, given the error of the correction for the cell's size.", "With the Fermi level at the valence-band top, the formation energy is 1.25 eV at a charge of +3. By these runs that charge is never stable.", "The size correction reaches 3.3 eV in the first supercell, so the energy at a charge of +4 is less sure. The level (0/−2) lies inside r²SCAN's own conduction band, and would leave the gap if it moved with that edge to HSE06's. The charge +1 is stable by only 0.02 eV, which is within this method's error, so it may not be stable at all. HSE06 often makes so wide a gap too narrow, by a few tenths of an eV or, in the widest, by over 2 eV, so levels may lie further from one edge or both than is given, and one just inside the true gap may be missed. The edges' error also passes into the formation energies of charged states, and of those with a shallow or localised carrier.", "The chemical potentials rest on energies at 0 K in r²SCAN, by our DFT code, of the elements, the host and any competing phases, each relaxed within its symmetry and searched for lower magnetic states in small cells. Those phases were picked from lists of known and predicted crystals by earlier calculations and learned potentials' estimates, so one may have been missed. Unmeasured cells that seem to be only the host with a little of the guest weren't counted."], "on HSE06": ["Our DFT code then relaxed the perfect cell and nine of the defect's structures in HSE06, on the same lattice. The perfect cell's atoms hardly moved. The valence-band top is the perfect cell's highest level, moved by HSE06's step from its k-point to the true top, and the gap of 2.4 eV is HSE06's by our DFT code.", "At each structure's end our DFT code searched for a lower electronic state, with the net spin free. The atoms were held in that search, so it can miss a state that is lower only once they have moved. For the states that count it found none more than 0.03 eV lower.", "Last, this hybrid relaxed the defect straight from each supplied structure. At −2 that gave the state that counts, whose gain on relaxing is from there.", "With r²SCAN, VASP also relaxed the states that are stable or nearly so in a larger supercell, of 128 atoms whose images lie 16.0 Å apart, and corrected them likewise. That changed their energies by −0.07 eV at +4, −0.02 eV at +3, −0.04 eV at +2, −0.04 eV at +1, −0.17 eV at 0, −0.07 eV at −1 and +0.24 eV at −2. HSE06 wasn't run in that cell, and its energies at those charges are given the same changes. A still larger cell might move a level by up to as much again, either way. Any other charge takes the change of the nearest one that was repeated without a trapped carrier. Where its own electron is spread and not trapped, that state takes the change of the one without it. An exception is a charge of 0, where HSE06's energy is changed by −0.12 eV instead. There the larger cell seems to have fallen into a lower form that HSE06's cell already has, and whose gain would otherwise count twice. Relaxed in r²SCAN from HSE06's structure, and corrected likewise, the first cell too ends below its earlier energy, by at least the part that is left out.", "As the Fermi level rises through the gap, the defect's charge goes from +4 to +2, then +1, then 0, then −2. (+4/+2) lies 0.60 eV above the valence-band top and 1.82 eV below the conduction-band bottom. It takes more than one electron at once (negative U), and there the charge +3 lies 0.52 eV higher. (+2/+1) lies 1.54 eV above the valence-band top and 0.89 eV below the conduction-band bottom. (+1/0) lies 1.56 eV above the valence-band top and 0.86 eV below the conduction-band bottom. (0/−2) lies 2.38 eV above the valence-band top and 0.04 eV below the conduction-band bottom. It takes more than one electron at once, but there the charge −1 lies 0.06 eV higher, so near that a negative U isn't shown.", "Counting from the valence-band top, the study from r²SCAN's energies, in the same gap, has (+4/+2) at 0.55 eV; (+2/+1) at 1.39 eV; (+1/0) at 1.44 eV; (0/−2) at 2.29 eV.", "At a charge of +2, it has 4 Zn at 2.65 to 2.71 Å and 6 Se at 2.72 to 2.91 Å. At a charge of +1, with one unpaired electron and 47% of the atoms' spin on one Si and one Zn, it has 2 Se at 2.37 to 2.60 Å and 3 Zn at 2.38 to 2.81 Å, and one Zn atom has moved 0.7 Å away from it. At a charge of +4, it has 4 Se at 2.30 to 2.34 Å, and one Zn atom has moved 3.0 Å away from it. At a charge of 0, it has 1 Se at 2.18 Å and 2 Zn at 2.30 Å, and one Se atom has moved 1.6 Å away from it. At a charge of −2, it has 4 Zn at 2.32 to 2.48 Å and 1 Se at 2.39 Å, and one Se atom has moved 2.4 Å away from it.", "The defect's own relaxation in HSE06 gained 0.01 eV at +4, 0.02 eV at +3, 0.02 eV at +2, 0.01 eV at +1, 0.08 eV at 0, 0.02 eV at −1 and 0.02 eV at −2.", "At a charge of +1 the defect can capture a hole from the valence-band top, which frees 1.54 eV. The atoms then move, by 9.0 amu^½ Å in mass-weighted distance, and give 0.84 eV to phonons, so the emission peaks at 0.70 eV. Of that relaxation, 0.15 eV is the correction for the cell's size, mostly for the ions' polarisation beyond it. The motion and its forces are only those within the cell. By the forces that set off that motion, the phonons' mean energy is 20 meV, and so the Huang–Rhys factor is 43. That makes the band 0.30 eV wide at half its height in the cold, and 0.50 eV at 300 K. The two states' parabolas cross 0.14 eV up, which is the classical barrier to capture without light. Any error in HSE06's gap passes into these energies. Stiff modes rule the phonons' mean energy, so the Huang–Rhys factor is a lower bound. This hybrid's light, as it's calculated here, wasn't checked against measurement.", "That near the conduction-band bottom, and at so high a charge, (0/−2) may not lie in the gap at all, given the error of the correction for the cell's size.", "The charge +1 is stable by only 0.01 eV, which is within this method's error, so it may not be stable at all. HSE06 often makes so wide a gap too narrow, by a few tenths of an eV or, in the widest, by over 2 eV, so levels may lie further from one edge or both than is given, and one just inside the true gap may be missed."], "on DD-RSH-CAM": ["Our DFT code then relaxed the perfect cell and nine of the defect's structures in DD-RSH-CAM, on the same lattice. The perfect cell's atoms hardly moved. The valence-band top is the perfect cell's highest level, moved by DD-RSH-CAM's step from its k-point to the true top, and the gap of 3.1 eV is DD-RSH-CAM's by our DFT code. DD-RSH-CAM's share of exact exchange falls from 100% at short range to 16% at long range, which is the inverse of the crystal's electronic permittivity, and is half way between at 0.4 Å.", "At each structure's end our DFT code searched for a lower electronic state, with the net spin free. The atoms were held in that search, so it can miss a state that is lower only once they have moved. For the states that count it found none more than 0.03 eV lower.", "Last, this hybrid relaxed the defect straight from each supplied structure. At −2 that gave the state that counts, whose gain on relaxing is from there.", "With r²SCAN, VASP also relaxed the states that are stable or nearly so in a larger supercell, of 128 atoms whose images lie 16.0 Å apart, and corrected them likewise. That changed their energies by −0.07 eV at +4, −0.02 eV at +3, −0.04 eV at +2, −0.04 eV at +1, −0.17 eV at 0, −0.07 eV at −1 and +0.24 eV at −2. DD-RSH-CAM wasn't run in that cell, and its energies at those charges are given the same changes. A still larger cell might move a level by up to as much again, either way. Any other charge takes the change of the nearest one that was repeated without a trapped carrier. Where its own electron is spread and not trapped, that state takes the change of the one without it.", "As the Fermi level rises through the gap, the defect's charge goes from +4 to +2, then +1, then 0, then −2. (+4/+2) lies 0.96 eV above the valence-band top and 2.12 eV below the conduction-band bottom. It takes more than one electron at once (negative U), and there the charge +3 lies 0.50 eV higher. (+2/+1) lies 1.92 eV above the valence-band top and 1.16 eV below the conduction-band bottom. (+1/0) lies 2.00 eV above the valence-band top and 1.08 eV below the conduction-band bottom. (0/−2) lies 2.77 eV above the valence-band top and 0.31 eV below the conduction-band bottom. It takes more than one electron at once, but there the charge −1 lies 0.04 eV higher, so near that a negative U isn't shown.", "Counting from the valence-band top, the study from r²SCAN's energies, in HSE06's gap of 2.4 eV, has (+4/+2) at 0.55 eV; (+2/+1) at 1.39 eV; (+1/0) at 1.44 eV; (0/−2) at 2.29 eV. That puts (+4/+2) 1.88 eV, (+2/+1) 1.03 eV, (+1/0) 0.98 eV and (0/−2) 0.13 eV below HSE06's conduction-band bottom.", "At a charge of +2, it has 4 Zn at 2.68 to 2.73 Å and 6 Se at 2.70 to 2.91 Å. At a charge of +1, with one unpaired electron and 48% of the atoms' spin on one Si and one Zn, it has 2 Se at 2.36 to 2.58 Å and 3 Zn at 2.41 to 2.82 Å, and one Zn atom has moved 0.7 Å away from it. At a charge of +4, it has 4 Se at 2.28 to 2.33 Å, and one Zn atom has moved 3.0 Å away from it. At a charge of 0, it has 1 Se at 2.18 Å and 2 Zn at 2.32 Å, and one Se atom has moved 1.7 Å away from it. At a charge of −2, it has 4 Zn at 2.34 to 2.49 Å and 1 Se at 2.38 Å, and one Se atom has moved 2.4 Å away from it.", "The defect's own relaxation in DD-RSH-CAM gained 0.02 eV at +4, 0.04 eV at +3, 0.05 eV at +2, 0.03 eV at +1, 0.10 eV at 0, 0.04 eV at −1 and 0.04 eV at −2.", "At a charge of +1 the defect can capture a hole from the valence-band top, which frees 1.92 eV. The atoms then move, by 9.2 amu^½ Å in mass-weighted distance, and give 0.90 eV to phonons, so the emission peaks at 1.02 eV. Of that relaxation, 0.15 eV is the correction for the cell's size, mostly for the ions' polarisation beyond it. The motion and its forces are only those within the cell. By the forces that set off that motion, the phonons' mean energy is 20 meV, and so the Huang–Rhys factor is 46. That makes the band 0.31 eV wide at half its height in the cold, and 0.52 eV at 300 K. The two states' parabolas cross 0.29 eV up, which is the classical barrier to capture without light. Any error in DD-RSH-CAM's gap passes into these energies. Stiff modes rule the phonons' mean energy, so the Huang–Rhys factor is a lower bound. This hybrid's light, as it's calculated here, wasn't checked against measurement.", "The charge +1 is stable by only 0.04 eV, which is within this method's error, so it may not be stable at all."]}, "run_times": ["HSE06 single point, with a search for lower states, in our DFT code, 2 runs (54 to 55 atoms): 101 to 165 s each on 8 vCPUs (AMD EPYC, Intel Xeon).", "HSE06 relaxation, with a search for lower states, in our DFT code, 10 runs (54 to 55 atoms): 67 to 1,061 s each on 8 vCPUs (AMD EPYC, Intel Xeon).", "HSE06 band edges of the host in our DFT code (2 atoms): 4 s on 16 vCPUs (AMD EPYC).", "DD-RSH-CAM single point, with a search for lower states, in our DFT code, 2 runs (54 to 55 atoms): 122 to 207 s each on 8 vCPUs (AMD EPYC).", "DD-RSH-CAM relaxation, with a search for lower states, in our DFT code, 10 runs (54 to 55 atoms): 143 to 2,189 s each on 8 vCPUs (AMD EPYC, Intel Xeon).", "DD-RSH-CAM band edges of the host in our DFT code (2 atoms): 8 s on 16 vCPUs (AMD EPYC).", "HSE06 relaxation, with a search for lower states, in our DFT code (55 atoms): 15 s on one H100.", "DD-RSH-CAM relaxation, with a search for lower states, in our DFT code (55 atoms): 18 s on one H100.", "HSE06 single point of a reference in our DFT code (2 atoms): 7 s on 8 vCPUs (AMD EPYC).", "r²SCAN single point, with a search for lower states, in our DFT code, 6 runs (54 to 55 atoms): 35 to 92 s each on 8 vCPUs (AMD EPYC, AMD EPYC 9755, Intel Xeon).", "r²SCAN single point of a reference in our DFT code (2 atoms): 3 s on 8 vCPUs (AMD EPYC).", "G₀W₀ of the host in our DFT code (2 atoms): 6 s on 16 vCPUs (AMD EPYC).", "G₀W₀ of a doped supercell in our DFT code, 3 runs (55 atoms): 100 to 271 s each on 16 vCPUs (AMD EPYC, Intel Xeon, Intel Xeon 6975P-C)."]}